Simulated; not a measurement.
{"reaction": "BMe2(iPr) → BMe2 + iPr", "what": "Loss of iPr from isopropyldimethylborane as a radical, in the gas", "ligands": {"Me": "methyl", "iPr": "isopropyl"}, "about": "Each species is calculated as one uncharged molecule in vacuum, in its lowest form found, whatever its form in a real solid, liquid or vapour. Molecules are chosen to fill series, and some have never been made.", "series": ["Loss of iPr from MMe2(iPr) as a radical, in the gas", "Loss of X from BMe2X as a radical, in the gas", "Loss of iPr from B(iPr)Z2 as a radical, in the gas"], "method": {"program": "The DFT code, in Gaussian basis sets, with all electrons and scalar relativity (X2C).", "structures": "Shapes, conformers and spins were searched with the learned potential OrbMol-v2. The lowest few of each spin were then relaxed in PBE0-D3(BJ), which also gave the harmonic vibrations. That used x2c-TZVPPall on C and H, and the energies' basis on other atoms.", "energies": "Single points on those structures, each with a search for lower electronic states, in x2c-TZVPPall (quadruple zeta from K on) with added diffuse functions, and with no counterpoise correction. Open shells are unrestricted, and so is a singlet where that lowers it. Each species has the spin that is lowest in ωB97M-V, which is the main method. ωB97M(2) is a double hybrid.", "CCSD(T)": "On restricted Hartree–Fock orbitals, in x2c-TZVPPall, plus MP2's change on going to x2c-QZVPPall with added diffuse functions. Hf to Hg instead have cc-pwCVTZ-PP and cc-pwCVQZ-PP, with core potentials. The valence is correlated, with any shells just under it, and the rest is frozen. It isn't extrapolated to a complete basis.", "thermal_terms": "An ideal gas at 1 bar, of rigid rotors with PBE0-D3(BJ)'s unscaled harmonic vibrations. The entropy of modes under about 100 cm⁻¹ is damped by Grimme's formula. Only one conformer counts, so entropies and free energies of floppy molecules are rough. All the methods share these terms, and the spin–orbit shift.", "charges_and_bond_orders": "Intrinsic charges and spin populations come from the DFT code's own form of intrinsic atomic orbitals, and bond orders are Wiberg–Mayer indices in similar orbitals.", "spin_orbit_coupling": "Only degenerate radicals' first-order lowering is counted, from their PBE0 orbitals, or for a free atom from the DFT code's built-in PBE atom."}, "check_against_measurements": "This reaction counts as unchecked, as the check had too few cases like it. On 36 measured main-group bond enthalpies (nearly all to H, halogens or alkyls, and none of them to Ga or In), ωB97M-V is off by a mean of 10 kJ/mol (3.1%), and passes the marks that were set beforehand.", "check_of_the_search": "Of 139 random reactions that were searched again, with 2.5 times the effort and other random starts, 0 of 263 species and 2 of 32 saddles came out over 4 kJ/mol lower. The largest fall in a barrier was 41 kJ/mol (13%). The reaction enthalpies moved by a mean of 0.1 kJ/mol (0.04%). That leaves out 1 whose repeat hadn't ended.", "products_less_reactants": {"enthalpy_at_298_K_kJ_per_mol": {"ωB97M-V": 405.8, "PBE0-D3(BJ)": 381.6, "r²SCAN-D4": 361.1, "ωB97M(2)": 407.5, "CCSD(T)": 402.5}, "agreement": "The 5 values agree on its sign. They span 46 kJ/mol, or 11% of ωB97M-V's.", "its_parts_kJ_per_mol": {"ωB97M-V electronic energy": 423.6, "spin–orbit shift": 0.0, "PBE0-D3(BJ) zero-point energy": -22.6, "heating to 298 K": 4.8}, "PBE0-D3(BJ)_entropy_at_298_K_J_per_mol_K": 191, "ωB97M-V_Gibbs_energy_at_1_bar_kJ_per_mol": {"298 K": 349, "500 K": 309, "700 K": 270}, "D3(BJ)_dispersion's_part_of_PBE0's_value_kJ_per_mol": 12.6}, "the_broken_bond_in_PBE0-D3(BJ)": {"ligand": "iPr", "distances_Å": {"B–C": 1.578}, "bond_order": 0.97, "relaxed_force_constant_N_per_m": 347, "ligand's_intrinsic_charge_e": -0.13, "ligand's_Bader_charge_e": -0.66, "electronic_energy_to_part_the_unrelaxed_fragments_kJ_per_mol": 448, "their_relaxation_afterwards_kJ_per_mol": {"the rest": -7, "the ligand": -41}}, "ceilings_on_the_rate": {"method": "A rough ceiling, as no path was searched: the equilibrium constant, times the rate at which the two products would rejoin if every collision of hard spheres 5 Å across did so, and at most kT/h. A barrier to rejoining, a change of spin or the need to line up makes the real rate lower, perhaps by powers of ten. It's the forward rate alone, in the high-pressure limit, so a small molecule at a reactor's pressure can be far slower, and a surface far faster. The rates aren't checked against measurements, and an error of 10 kJ/mol changes one 8-fold at 300 °C. The methods share their entropies, whose error can be tenfold too, and isn't in the spread.", "200 °C": {"log10_of_the_rate_per_s": {"ωB97M-V": -24.8, "PBE0-D3(BJ)": -22.1, "r²SCAN-D4": -19.9, "ωB97M(2)": -25.0, "CCSD(T)": -24.4}, "spread_across_methods_in_powers_of_ten": 5.1, "in_ωB97M-V": {"set_by": "the products' parting", "ΔH_kJ_per_mol": 406, "log10_of_the_prefactor_of_exp(−ΔH/RT)_per_s": 20.0}}, "300 °C": {"log10_of_the_rate_per_s": {"ωB97M-V": -17.0, "PBE0-D3(BJ)": -14.8, "r²SCAN-D4": -12.9, "ωB97M(2)": -17.1, "CCSD(T)": -16.7}, "spread_across_methods_in_powers_of_ten": 4.2, "in_ωB97M-V": {"set_by": "the products' parting", "ΔH_kJ_per_mol": 405, "log10_of_the_prefactor_of_exp(−ΔH/RT)_per_s": 20.0}}, "400 °C": {"log10_of_the_rate_per_s": {"ωB97M-V": -11.5, "PBE0-D3(BJ)": -9.6, "r²SCAN-D4": -8.0, "ωB97M(2)": -11.6, "CCSD(T)": -11.2}, "spread_across_methods_in_powers_of_ten": 3.6, "in_ωB97M-V": {"set_by": "the products' parting", "ΔH_kJ_per_mol": 405, "log10_of_the_prefactor_of_exp(−ΔH/RT)_per_s": 19.9}}}, "species": [{"species": "BMe2(iPr)", "name": "isopropyldimethylborane", "formula": "C5H13B", "spin": "singlet", "starts_relaxed": {"by the learned potential": 24, "by DFT, until clearly higher": 2}, "in_PBE0-D3(BJ)": {"bonds_to_the_centre": [{"ligand": "Me", "count": 2, "distances_Å": {"B–C": 1.567}, "bond_order": 1.03, "relaxed_force_constant_N_per_m": 364, "ligand's_intrinsic_charge_e": -0.13}, {"ligand": "iPr", "count": 1, "distances_Å": {"B–C": 1.578}, "bond_order": 0.97, "relaxed_force_constant_N_per_m": 347, "ligand's_intrinsic_charge_e": -0.13}], "angles_degrees": {"C–B–C": [119, 120]}, "centre's_charge_e": {"intrinsic": 0.39, "Bader": 1.99}, "dipole_moment_D": 0.09, "highest_filled_level_eV": -7.8, "orbital_gap_eV": 7.53, "zero_point_energy_kJ_per_mol": 446.9, "entropy_at_298_K_J_per_mol_K": 387, "strongest_harmonic_infrared_bands_[cm⁻¹,km/mol]": [[1327, 116], [3031, 66], [3097, 64], [3110, 59], [3123, 61]], "atoms_Å": "B 0.000 0.000 0.000; C -0.167 -1.000 1.195; H -0.253 -2.007 0.763; H -1.050 -0.838 1.816; H 0.720 -1.040 1.833; C 1.332 0.022 -0.828; H 1.123 -0.304 -1.855; H 1.714 1.043 -0.934; H 2.130 -0.607 -0.431; C -1.046 2.150 0.667; C -1.173 0.998 -0.345; C -1.204 1.542 -1.767; H -0.106 2.693 0.529; H -1.858 2.869 0.535; H -1.078 1.797 1.700; H -2.127 0.498 -0.135; H -0.282 2.079 -2.006; H -2.033 2.241 -1.908; H -1.316 0.744 -2.505"}}, {"species": "BMe2", "name": "dimethylboron", "formula": "C2H6B", "spin": "doublet", "⟨S²⟩_in_ωB97M-V": 0.751, "starts_relaxed": {"by the learned potential": 16, "by DFT, until clearly higher": 1}, "in_PBE0-D3(BJ)": {"bonds_to_the_centre": [{"ligand": "Me", "count": 2, "distances_Å": {"B–C": 1.544}, "bond_order": 1.09, "relaxed_force_constant_N_per_m": 382, "ligand's_intrinsic_charge_e": -0.12}], "angles_degrees": {"C–B–C": [129]}, "centre's_charge_e": {"intrinsic": 0.25, "Bader": 1.37}, "centre's_intrinsic_spin_population": 0.91, "dipole_moment_D": 1.06, "highest_filled_level_eV": -4.94, "orbital_gap_eV": 4.09, "zero_point_energy_kJ_per_mol": 193.3, "entropy_at_298_K_J_per_mol_K": 291, "strongest_harmonic_infrared_bands_[cm⁻¹,km/mol]": [[1009, 20], [1174, 29], [1328, 125], [1450, 16], [3056, 39]], "atoms_Å": "B 0.000 0.000 0.000; C -0.591 -1.391 -0.316; H -1.678 -1.278 -0.183; H -0.285 -2.186 0.365; H -0.435 -1.714 -1.353; C 0.295 1.178 -0.953; H -0.325 1.179 -1.859; H 1.333 1.023 -1.287; H 0.269 2.165 -0.491"}}, {"species": "iPr", "name": "isopropyl radical", "formula": "C3H7", "smiles": "C[CH]C", "spin": "doublet", "⟨S²⟩_in_ωB97M-V": 0.754}], "run_times": ["search over shapes, conformers and spins, with the learned potential OrbMol-v2, 3 runs (9 to 19 atoms): 12 to 60 s each on 4 vCPUs (AMD EPYC, Intel Xeon).", "PBE0-D3(BJ) relaxations and vibrations, in the DFT code (19 atoms): 72 s on 8 vCPUs (AMD EPYC).", "single points in four functionals, with PBE0's charges and bond orders, in the DFT code (19 atoms): 68 s on 8 vCPUs (AMD EPYC).", "PBE0-D3(BJ) relaxations and vibrations, in the DFT code, 2 runs (9 to 10 atoms): 15 to 55 s each on 4 vCPUs (AMD EPYC).", "single points in four functionals, with PBE0's charges and bond orders, in the DFT code, 2 runs (9 to 10 atoms): 28 to 56 s each on 4 vCPUs (AMD EPYC).", "CCSD(T) in a triple-zeta basis, and MP2 in a quadruple-zeta one, in the DFT code (19 atoms): 144 s on 16 vCPUs (AMD EPYC).", "CCSD(T) in a triple-zeta basis, and MP2 in a quadruple-zeta one, in the DFT code, 2 runs (9 to 10 atoms): 24 to 32 s each on 8 vCPUs (AMD EPYC).", "PBE0-D3(BJ) single points of the two unrelaxed fragments, in the DFT code (9 atoms): 9 s on 4 vCPUs (AMD EPYC)."]}